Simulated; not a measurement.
{"formula": "Y6As3PSe2", "space_group": "C2/m", "property": "electric field gradients and quadrupole couplings", "method": {"name": "r²SCAN", "program": "dft", "known_error": "In our tests on 74 crystals, 83 quadrupole couplings of various elements lay typically 10% from the measured ones, and within 25% four times in five, though small ones can be far off."}, "notes": ["The gradients are for atoms at rest. Vzz is the tensor's principal value of largest size. A coupling is the size of eQVzz/h, for the isotope's tabulated quadrupole moment Q (Stone, IAEA, INDC(NDS)-0833, 2021). A site's number counts its element's sites in the structure's order."], "caution": "Some of these results are doubtful; see the notes after them.", "values": {"sites": {"Y1": {"Vzz_1e21_V_per_m2": 0.52, "asymmetry": 0.35}, "Y2": {"Vzz_1e21_V_per_m2": -2.88, "asymmetry": 0.15}, "Y3": {"Vzz_1e21_V_per_m2": 2.97, "asymmetry": 0.01}, "As1": {"Vzz_1e21_V_per_m2": -2.79, "asymmetry": 0.24, "Vzz_axis": "towards a neighbouring Y", "isotope": "75As", "quadrupole_coupling_size_MHz": 21.0, "highest_NQR_line_MHz": 10.6}, "As2": {"Vzz_1e21_V_per_m2": 1.45, "asymmetry": 0.62, "Vzz_axis": "along a", "isotope": "75As", "quadrupole_coupling_size_MHz": 10.9, "highest_NQR_line_MHz": 5.79}, "P": {"Vzz_1e21_V_per_m2": -0.42, "asymmetry": 0.75}, "Se": {"Vzz_1e21_V_per_m2": -1.12, "asymmetry": 0.27}}}, "structure": {"cell": {"a": 17.81, "b": 4.082, "c": 8.183, "beta": 103.17}, "sites": [["Y", "4i", 0.1627, 0, 0.0904], ["Y", "4i", 0.1633, 0, 0.5743], ["Y", "4i", 0.4976, 0, 0.7421], ["As", "2a", 0, 0, 0], ["As", "4i", 0.3313, 0, 0.6663], ["P", "2c", 0, 0, 0.5], ["Se", "4i", 0.3325, 0, 0.1644]], "relaxed_in": "r²SCAN", "starting_structure": "a calculated one from the Alexandria database"}, "ground_state": {"method": "r²SCAN", "program": "dft", "energy_above_hull_meV_per_atom": 9, "magnetic_order": "none"}, "notes_on_the_results": {"notes": ["By Löwdin's projections, As1's p orbital along the axis of Vzz holds 1.37 electrons, and the two across it 1.36 each on average; As2's p orbital along the axis of Vzz holds 1.36 electrons, and the two across it 1.36 each on average. These counts move charge from anions to cations, so they compare only between sites with like neighbours, and to about 0.03 electron. In our tests an imbalance of under 0.2 electron followed the gradient poorly.", "At Y1, Y2, Y3, P and Se, a coarser mesh of k-points may change the gradient by up to a quarter, or by 0.04 × 10²¹ V/m² where it is small."]}, "run_times": {"this_property": ["r²SCAN single point with electric field gradients, 2 runs (12 atoms): 13 s (288 k-points) and 28 s (756 k-points) on 16 vCPUs (AMD EPYC).", "r²SCAN single point (12 atoms, 288 k-points): 20 s on 16 vCPUs (AMD EPYC).", "Together these used 16 vCPU-minutes."]}}